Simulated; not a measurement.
{"formula": "Ag3PO4", "space_group": "I-42m", "property": "Seebeck coefficient against doping and temperature", "of": {"carriers": "electrons"}, "method": {"name": "Boltzmann equation at a constant relaxation time, on r²SCAN's bands with spin–orbit coupling", "program": "The DFT code and BoltzTraP2 26.3.1", "known_error": "In our tests on 18 doped crystals with gaps under 1 eV in r²SCAN, it missed 76 measured coefficients by 24 μV/K in the median, and nine in ten by under 100."}, "notes": ["BoltzTraP2 interpolated the bands from 135 k-points that symmetry leaves distinct, and misses further points near the edges by about 1 meV.", "The undoped values hang on the gap, and the coefficient above all on the assumption that electrons and holes have the same relaxation time. At 300 K they hold only for a perfect crystal, since a real one's defects can outnumber so few carriers.", "Each mass is that of one parabolic band with as many electrons and the same conductivity or Seebeck coefficient. Those are of the electrons alone, and count the undoped crystal's own among them.", "The values without an axis are for grains of all orientations side by side.", "While one sign of carrier conducts, the coefficient depends on how the relaxation time changes with energy, and not on its length. The second set of values has scattering in proportion to the density of states, which in doped crystals missed measurements by more, nearly always falling short, and sometimes had the wrong sign.", "The highest power factor is sought among the dopings of 10¹⁷ to 10²¹ per cm³ that give the coefficient the carriers' own sign, and leave the Fermi level within 0.5 eV of the gap.", "Doping only moves the Fermi level in the static crystal's bands, which is crude at 10²¹ per cm³. Phonon drag and polarons are left out, and whether the crystal can be so doped or so heated isn't calculated.", "The remaining notes are on the crystal's structure and ground state.", "r²SCAN puts Cu's and Ag's filled d levels too high, so such a compound's gap is typically 0.8 to 1.5 eV too narrow, and can close."], "caution": "Some of these results are doubtful; see the notes after them.", "values": {"net_doping_per_cm3": [1e+18, 1e+19, 1e+20, 1e+21], "seebeck_coefficient_microvolt_per_K": {"300 K": [-375, -187, -56, null], "600 K": [-274, -264, -106, null], "900 K": [-172, -205, -144, null]}, "seebeck_coefficient_with_scattering_by_density_of_states_microvolt_per_K": {"300 K": [-325, -145, -34, null], "600 K": [-341, -221, -70, null], "900 K": [-247, -222, -102, null]}, "seebeck_coefficient_by_axis_microvolt_per_K": {"a": {"300 K": [-375, -187, -56, null], "600 K": [-239, -261, -106, null], "900 K": [-134, -182, -143, null]}, "c": {"300 K": [-375, -188, -57, null], "600 K": [-360, -268, -107, null], "900 K": [-271, -259, -146, null]}}, "conductivity_over_relaxation_time_1e18_per_ohm_m_s": {"300 K": [0.069, 0.69, 6.4, null], "600 K": [0.17, 0.68, 6.3, null], "900 K": [0.98, 1.3, 6.2, null]}, "conductivity_over_relaxation_time_by_axis_1e18_per_ohm_m_s": {"a": {"300 K": [0.072, 0.71, 6.6, null], "600 K": [0.18, 0.7, 6.5, null], "900 K": [1.1, 1.3, 6.4, null]}, "c": {"300 K": [0.065, 0.64, 6.0, null], "600 K": [0.15, 0.64, 5.9, null], "900 K": [0.81, 1.1, 5.8, null]}}, "undoped_seebeck_coefficient_microvolt_per_K": {"300 K": -415, "600 K": -219, "900 K": -165}, "undoped_seebeck_coefficient_with_scattering_by_density_of_states_microvolt_per_K": {"300 K": -707, "600 K": -362, "900 K": -250}, "undoped_seebeck_coefficient_by_axis_microvolt_per_K": {"a": {"300 K": -344, "600 K": -168, "900 K": -125}, "c": {"300 K": -602, "600 K": -357, "900 K": -271}}, "undoped_conductivity_over_relaxation_time_1e18_per_ohm_m_s": {"300 K": 0.00082, "600 K": 0.14, "900 K": 0.95}, "undoped_conductivity_over_relaxation_time_by_axis_1e18_per_ohm_m_s": {"a": {"300 K": 0.00089, "600 K": 0.15, "900 K": 1.0}, "c": {"300 K": 0.00068, "600 K": 0.11, "900 K": 0.78}}, "undoped_carriers_of_each_sign_per_cm3": {"300 K": 9400000000000000.0, "600 K": 1.7e+18, "900 K": 1.3e+19}, "fermi_level_above_the_conduction_band_bottom_eV": {"300 K": [-0.05, 0.03, 0.19, null], "600 K": [-0.11, -0.02, 0.17, null], "900 K": [-0.07, -0.04, 0.15, null]}, "conductivity_mass_in_electron_masses": {"300 K": [0.41, 0.41, 0.44, null], "600 K": [0.42, 0.43, 0.45, null], "900 K": [0.44, 0.44, 0.46, null]}, "seebeck_mass_in_electron_masses": {"300 K": [0.4, 0.4, 0.41, null], "600 K": [0.4, 0.41, 0.42, null], "900 K": [0.41, 0.41, 0.42, null]}, "highest_power_factor_over_relaxation_time_1e10_W_per_m_K2_s": {"300 K": 2.6, "600 K": 7.2, "900 K": 13}, "doping_at_that_power_factor_per_cm3": {"300 K": 2e+19, "600 K": 6e+19, "900 K": 1e+20}, "seebeck_coefficient_at_that_power_factor_microvolt_per_K": {"300 K": -133, "600 K": -134, "900 K": -126}, "gap_of_these_bands_eV": 0.42}, "structure": {"cell": {"a": 4.874, "c": 9.634}, "sites": [["Ag", "2a", 0, 0, 0], ["Ag", "4d", 0, 0.5, 0.25], ["P", "2b", 0, 0, 0.5], ["O", "8i", 0.1831, 0.1831, 0.4074]], "relaxed_in": "r²SCAN", "starting_structure": "a calculated one from the Open Quantum Materials Database"}, "ground_state": {"method": "r²SCAN", "program": "dft", "energy_above_hull_meV_per_atom": 35, "magnetic_order": "none"}, "notes_on_the_results": {"notes": ["The undoped crystal's own electrons and holes change the coefficient by 10 μV/K or more up to 10¹⁸ per cm³ at 600 K and up to 10¹⁹ at 900 K, and the second set's often at heavier doping and lower temperature too. Those values hang on the gap, and on giving electrons and holes the same relaxation time. r²SCAN usually makes a gap too narrow. HSE06 gives these bands a gap of 1.64 eV.", "The bands have a gap of 0.42 eV, against a gap of 0.45 eV without spin–orbit coupling.", "Within 0.3 eV of their bottom, the conduction bands have minima at Γ (one valley).", "A null Seebeck coefficient at one doping is where the Fermi level would lie over 0.5 eV beyond the gap, which wasn't calculated.", "The remaining notes are on the crystal's structure and ground state.", "The crystal lies 35 meV per atom above another structure of this formula, one built by analogy with a form of Ag₃VO₄, in space group C2/c.", "Another structure of this formula, a measured one (COD 1007043) in space group P-43n, lies 23 meV per atom below the crystal."]}, "run_times": {"this_property": ["r²SCAN+SOC single point with band energies, 2 runs (8 atoms, 147 k-points): 13 s (bands at 48 k-points) and 23 s (bands at 110 k-points) on 16 vCPUs (Intel Xeon).", "r²SCAN+SOC single point with band energies (8 atoms, 147 k-points, bands at 17 k-points): 21 s on 4 vCPUs (Intel Xeon).", "BoltzTraP2, band interpolation and Boltzmann transport (8 atoms, 12 bands, 135 irreducible k-points): 8 s on 4 vCPUs (AMD EPYC).", "BoltzTraP2, band interpolation and search for valleys (8 atoms, 12 bands, 135 irreducible k-points): 3 s on 4 vCPUs (AMD EPYC).", "Together these used 12 vCPU-minutes."]}}